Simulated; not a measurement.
{"formula": "Sr2Ni(SeO3)2Cl2", "space_group": "P2_1/c", "property": "orbital make-up of the electronic states", "method": {"name": "r²SCAN+U (U = 2.4 eV on Ni), with Löwdin's projections of the states", "program": "our DFT code", "known_error": "In our tests on eleven compounds of Cr to Ni, VASP's U, which acts on other orbitals than our DFT code's, gave the d states 1 to 9 points more of the valence edge, in one made the lowest empty state another band's, and moved the d states' centre up by up to 0.4 eV and the anion's p down by up to 0.6 in the five where those were compared, while another choice of orbitals often changes a share by 10 to 60% of itself."}, "notes": ["Our DFT code projects the states on free atoms' orbitals, made orthogonal by Löwdin's method, and our own script averages over energy, so counts and shares are approximate.", "A shell's centre is the mean energy of the middle 80% of its filled states, over all its element's atoms, and its marks are the means around their 10% and 90% points. Its count includes its share of the bonds, so a formally empty shell has one too.", "What a shell has below the lowest energy that is counted, as in the 2s bands of N, O and F, is left out, so its count can be short.", "Energies are from the valence-band top, and states are counted down to −12 eV. A shell may have gaps between its marks, so its centre is a mean and needn't be a level. Weight in a distant band can pull a mark far out, and the centre too.", "The U lowers the filled states of the shell that it acts on and raises the empty ones, so these figures depend on its size.", "The shares of the highest filled and the lowest empty state are means over any states that are degenerate with them. Those within 0.3 eV can differ, since a flatter band nearby can outweigh that state.", "The rest of the states lies in shells that aren't named, such as most elements' outer s, or in no orbital, as between the atoms. Most metals' empty p shells aren't projected on, so their neighbours' counts and shares take in part of that weight.", "The empty d shell of Sr is projected on for the shares, and not for the counts.", "The d shell of Sr is wide enough to take in part of the neighbours' states, so its weight in the filled states can be too high.", "These states are calculated without spin–orbit coupling, which would split Se 4p.", "The remaining notes are on the crystal's structure and ground state.", "In our tests on oxides of divalent Mn or Ni, the gap in r²SCAN with a U was mostly too narrow, by up to 1.8 eV.", "r²SCAN+U can choose the wrong magnetic order, or give one to a crystal that really has none."], "values": {"filled_shells": {"Ni 3d": {"electrons_per_atom": 8.2, "centre_eV": -2.49, "lower_mark_eV": -4.8, "upper_mark_eV": -0.7}, "Se 4p": {"electrons_per_atom": 2.1, "centre_eV": -4.8, "lower_mark_eV": -6.2, "upper_mark_eV": -1.2}, "Cl 3p": {"electrons_per_atom": 5.7, "centre_eV": -1.42, "lower_mark_eV": -3.0, "upper_mark_eV": -0.3}, "O 2p": {"electrons_per_atom": 5.0, "centre_eV": -2.64, "lower_mark_eV": -5.8, "upper_mark_eV": -0.5}}, "shares_within_0.3_eV_of_the_valence_band_top_percent": {"O 2p": 48, "Cl 3p": 34, "Ni 3d": 8, "Se 4p": 4, "Sr 4d": 1, "the rest": 5}, "shares_within_0.3_eV_of_the_conduction_band_bottom_percent": {"Ni 3d": 82, "Cl 3p": 8, "O 2p": 3, "Sr 4d": 2, "Se 4p": 1, "the rest": 5}, "shares_of_the_highest_filled_state_percent": {"O 2p": 46, "Cl 3p": 40, "Se 4p": 5, "Ni 3d": 4, "Sr 4d": 1, "the rest": 5}, "shares_of_the_lowest_empty_state_percent": {"Ni 3d": 82, "Cl 3p": 7, "O 2p": 3, "Sr 4d": 2, "Se 4p": 1, "the rest": 5}}, "structure": {"cell": {"a": 5.351, "b": 6.466, "c": 13.082, "beta": 111.37}, "sites": [["Sr", "4e", 0.2832, 0.2013, 0.7667], ["Ni", "2a", 0, 0, 0], ["Se", "4e", 0.4212, 0.74, 0.927], ["Cl", "4e", 0.0622, 0.6773, 0.1041], ["O", "4e", 0.1244, 0.6249, 0.3797], ["O", "4e", 0.3835, 0.0778, 0.1056], ["O", "4e", 0.3812, 0.5722, 0.8246]], "relaxed_in": "r²SCAN+U (U = 2.4 eV on Ni)", "starting_structure": "a calculated one from the Materials Project"}, "ground_state": {"method": "r²SCAN+U", "program": "our DFT code", "energy_above_hull_meV_per_atom": 0, "magnetic_order": "antiferromagnetic"}, "run_times": {"this_property": ["Our DFT code, r²SCAN+U single point with density of states, 2 runs (52 atoms, 36 k-points, 270-point k-mesh for the density of states, spin-polarised): 4.9 to 6.2 min each on 16 vCPUs (AMD EPYC).", "Of these, the runs added for the analysis of the shells (methods run: r²SCAN+U) used 79 vCPU-minutes.", "Of these, the runs added for the analysis of the band edges (methods run: r²SCAN+U) used 99 vCPU-minutes.", "A calculation may also rest on runs that weren't added for it."]}}